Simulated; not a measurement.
{"formula": "Nb5Cr4Mn", "space_group": "P4/mmm", "property": "magnetic ground state among collinear orders", "method": {"name": "r²SCAN", "program": "dft", "known_error": "On metals of V to Ni other than oxides and halides in our tests, it told rightly whether a magnet has a net moment or is an antiferromagnet in 82 of 96, made strong magnets' net moments 14% too large on average, and gave moments to 13 of 22 that have no magnetic order. Its competing phases and elements may have used any of our builds. Put on one zero, their energies agreed within 0.13 meV per atom in nine of ten, but about one magnetic run in fifty ended in another state."}, "notes": ["The moments are spins alone, and a site's is that within a sphere whose radius is about 0.4 of its atom's shortest bond.", "A label such as Nb1 counts that element's sites, in the structure's order.", "Moments that are too large can reverse the polarisation's sign, as they do in iron.", "r²SCAN puts the magnetic metals Cr, Fe and Co too low in energy beside many of their compounds, so one that has been made can seem unstable, most of all where that element is among its competing phases.", "In our tests r²SCAN made most magnetic metals' net moments too large, a few by over half. A weak moment can be several times too large, and even a large one may not be real."], "caution": "Some of these results are doubtful; see the notes after them.", "values": {"magnetic_order": "ferromagnetic", "kind_of_order_is_decided_in_this_method": false, "net_moment_μB_per_formula_unit": 2.92, "magnetisation_T": 0.23, "site_moments_μB": {"Nb1": -0.38, "Nb2": -0.38, "Nb3": -0.27, "Cr1": 1.21, "Cr2": 1.09, "Mn": 0.42}, "spin_polarisation_at_fermi_level_percent": -61, "list_of_orders": [{"order": "parallel spins", "energy_meV_per_magnetic_atom": 0}, {"order": "spins opposed in all of the Cr2–Nb2 pairs at 2.68 Å, all of the Cr1–Cr1 pairs at 3.12 Å and none of the Cr1–Cr2 pairs at 3.12 Å (0.4 μB on only 2/3 of the Nb and no moment on Mn)", "energy_meV_per_magnetic_atom": 5.5}, {"order": "spins opposed in all of the Cr2–Nb2 pairs at 2.68 Å, all of the Cr1–Cr1 pairs at 3.12 Å, none of the Cr1–Cr2 pairs at 3.12 Å and all of the Mn–Nb2 pairs at 5.12 Å (0.4 μB on only 2/3 of the Nb)", "energy_meV_per_magnetic_atom": 6.6}]}, "structure": {"cell": {"a": 3.09, "c": 15.498}, "sites": [["Nb", "1a", 0, 0, 0], ["Nb", "2g", 0, 0, 0.2014], ["Nb", "2g", 0, 0, 0.402], ["Cr", "2h", 0.5, 0.5, 0.1005], ["Cr", "2h", 0.5, 0.5, 0.3016], ["Mn", "1d", 0.5, 0.5, 0.5]], "relaxed_in": "r²SCAN", "starting_structure": "a guess, made by putting other elements into a known structure and scaling its cell"}, "ground_state": {"method": "r²SCAN", "program": "dft", "energy_above_hull_meV_per_atom": 143}, "notes_on_the_results": {"notes": ["By their coarse meshes of k-points, the list's energies can be several meV off.", "The polarisation is averaged over about 0.1 eV, and is negative since it favours the minority spin.", "The magnetic order is undecided, since the lowest states are too close to rank with confidence. One of them has opposed spins and no net moment, and the values are for another. The opposed moments on Nb are too small to count in the order's name, and over 0.5 μB they would make it ferrimagnetic.", "This is the lowest state found from 37 collinear starts. The list's distances and energies, per Cr, are from rougher runs with fewer k-points, on the structure relaxed from parallel spins. With the two compared states relaxed and with the full k-points, the best other state lies 2.1 meV per Cr higher. The list leaves out further states, from +9.9 up."]}}